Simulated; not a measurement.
{"formula": "Rh3Ga5", "space_group": "P-1", "property": "surface energy and work function", "of": {"face": "(0 0 1)", "terminations": ["RhGa, with RhGa at 0.72 Å beneath it as cut", "Ga, with Rh at 0.72 Å beneath it as cut"]}, "method": {"name": "r²SCAN on a slab", "program": "dft", "known_error": "In our r²SCAN tests, work functions were 0.2 eV too low on average and up to 0.7 (37 faces of 16 crystals), and five elements' mean surface energies within 21% of measurement; compounds' are untested."}, "notes": ["The surface stress is rough: in our test on one face of a metal, it went from 0.8 to 1.9 N/m with the mesh and the thickness.", "The slab's two sides differ, so its energy and stress are their means, and any pair of numbers is in the order of the terminations.", "The slab is bare and stoichiometric. A learned potential (PET-OMat) chose its cut and starting positions, from which r²SCAN relaxed it, with its middle held. A reconstruction may have been missed, and no other thickness was tried."], "caution": "The crystal's structure or ground state is in some doubt; see the notes after the results.", "values": {"mean_surface_energy_J_per_m2": 1.45, "work_function_eV": [4.62, 4.37], "mean_tensile_surface_stress_averaged_over_directions_N_per_m": 2.0, "outer_atoms_move_out_from_slab_middle_A": [{"Ga": -0.32, "Rh": -0.23}, {"Ga": -0.1}]}, "structure": {"cell": {"a": 4.967, "b": 6.655, "c": 7.898, "alpha": 100.95, "beta": 104.69, "gamma": 101.42}, "sites": [["Rh", "2i", 0.0452, 0.3042, 0.4224], ["Rh", "2i", 0.1355, 0.3271, 0.0499], ["Rh", "2i", 0.3486, 0.0136, 0.2244], ["Ga", "2i", 0.0503, 0.6402, 0.2727], ["Ga", "2i", 0.1809, 0.9737, 0.8726], ["Ga", "2i", 0.273, 0.0392, 0.5355], ["Ga", "2i", 0.4149, 0.6781, 0.0478], ["Ga", "2i", 0.4595, 0.5948, 0.6524]], "relaxed_in": "r²SCAN", "starting_structure": "a calculated one from the Materials Project", "slab": {"atoms": 32, "thickness_A": 14.8, "surface_cell": {"a": 4.97, "b": 6.66, "gamma": 101.4}}}, "ground_state": {"method": "r²SCAN", "program": "dft", "energy_above_hull_meV_per_atom": 0, "magnetic_order": "none"}, "notes_on_the_results": {"notes": ["The cut breaks 24.7 Ga–Ga (2.60 to 3.29 Å), 24.7 Rh–Ga (2.53 to 2.64 Å) and 9.3 Rh–Rh (2.93 to 3.11 Å) bonds per nm², for the two new faces together.", "Another cut of this face gives 1.47 J/m², as the mean of its two sides.", "Another cut of this face gives 1.56 J/m².", "The remaining notes are on the crystal's structure and ground state.", "Learned potentials relaxed some other structures of this formula and put them higher, and DFT didn't calculate them, so one may still be lower."]}, "run_times": {"this_property": ["The learned potential PET-OMat, first guess at the structure, which DFT may not use (16 atoms): 11 s on 4 vCPUs (AMD EPYC).", "The learned potential PET-OMat, screening and relaxations of candidate slabs, 4 runs (at most 112 atoms): from 59 s (1 face) to 4.4 min (14 faces) on 16 vCPUs (AMD EPYC), summing to 7.7 min.", "r²SCAN relaxation in a fixed cell, 5 runs (cell with vacuum): from 43 s (32 atoms, 40 k-points, 6 steps) to 3.5 min (64 atoms, 24 k-points, 5 steps) on 16 vCPUs (AMD EPYC), summing to 7.4 min.", "r²SCAN single point, 9 runs: from 45 s (16 atoms, 924 k-points) to 4.2 min (64 atoms, 54 k-points, cell with vacuum) on 16 vCPUs (AMD EPYC), summing to 14 min.", "Together these used 7.7 vCPU-hours.", "These runs were for 5 cuts of its faces together."]}}